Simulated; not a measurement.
{"formula": "BiCuSCl2", "space_group": "Cmcm", "property": "refractive index and optical absorption", "method": {"name": "r²SCAN by independent particles, moved to HSE06's gap, without excitons, local fields, phonons or spin–orbit coupling", "program": "dft", "known_error": "In our tests on 54 crystals with direct gaps over 1.2 eV, it missed the refractive index measured below the gap by 3% on average, while Abbe numbers were about a quarter too high, and absorption near the edge was often only half the measured."}, "notes": ["The onsets share the error of HSE06's gap. In our tests on 56 compounds of Tl, Pb or Bi, HSE06 without spin–orbit coupling missed the measured gap by 0.5 eV on average, and was usually too wide.", "Coordinates of k are in the reciprocal axes of the conventional cell.", "The remaining notes are on the crystal's structure and ground state.", "r²SCAN binds monovalent Cu in halides too weakly against divalent Cu and the metal, by 0.3 to 0.5 eV for each Cu atom in our tests against measurement. So it makes the real CuCl, CuBr and CuI unstable, and halides with less Cu too stable.", "The ground state's two gaps alone don't show whether spin–orbit coupling has inverted the bands.", "r²SCAN puts Cu's and Ag's filled d levels too high, so such a compound's gap is typically 1 to 2 eV too narrow, and can close.", "With spin–orbit coupling a gap in r²SCAN is usually too narrow, unless the bands are inverted, so it needn't be nearer the real one than the gap without."], "caution": "Some of these results are doubtful; see the notes after them.", "values": {"refractive_index_at_long_wavelengths": 2.64, "electronic_permittivity": 6.99, "refractive_index_at_589_nm": 2.98, "refractive_index_at_589_nm_by_polarisation": {"along a": 3.16, "along b": 2.96, "along c": 2.81}, "birefringence_at_long_wavelengths": 0.168, "birefringence_at_589_nm": 0.347, "abbe_number": null, "onset_of_direct_absorption_at_1_per_μm_eV": 2.1, "onset_above_band_gap_eV": 0.47, "onset_of_direct_absorption_at_10_per_μm_eV": 2.63, "direct_absorption_at_589_nm_per_μm": 1.0, "efficiency_of_an_ideal_solar_cell_0.5_μm_thick_by_direct_absorption_percent": 18.1}, "structure": {"cell": {"a": 4.04, "b": 12.805, "c": 8.482}, "sites": [["Bi", "4c", 0, 0.2971, 0.25], ["Cu", "4a", 0, 0, 0], ["S", "4c", 0, 0.9365, 0.25], ["Cl", "8f", 0, 0.3527, 0.5623]], "relaxed_in": "r²SCAN", "starting_structure": "a measured one from the Crystallography Open Database"}, "measured": ["The measured optical gap is 1.25 eV, at an unstated temperature, by diffuse reflectance, on a polycrystalline sample, taken here to be of the form with space group Cmcm (Shen et al., arXiv:2406.16744, 2024).", "A measured optical gap includes the effect of vibrations, which usually narrow it, by as much as 1 eV in the widest gaps. The exciton's binding lowers it too, and only some calculations include that. It can lie above a calculated one where the gap is indirect or forbidden, or where it is read from a Tauc plot, which depends on the kind of transition that is assumed."], "ground_state": {"method": "r²SCAN", "program": "dft", "energy_above_hull_meV_per_atom": 31, "magnetic_order": "none"}, "notes_on_the_results": {"notes": ["Every transition is moved up by 0.86 eV, which makes the least direct gap 1.63 eV, as in HSE06. That is also its band gap.", "The transition across r²SCAN's least direct gap, at the zone-boundary point k = (0, 1, 0), is forbidden or nearly so: its Kane energy 2|p|²/m is under 0.01 eV. The first transition at that point whose mean Kane energy is 1 eV or more lies 1.80 eV higher.", "Direct absorption that is under 1 per μm, but can still matter in a thick piece, begins at the least direct gap of 1.63 eV.", "Some polarisation reaches 1 per μm at 1.99 eV, and at 2.32 eV all of them do, a spread of 0.33 eV. By axis, it is first reached at 2.32 eV along a, 1.99 eV along b and 2.01 eV along c.", "Up to 9 eV, the mean ε₂, smoothed, has peaks of 6.8 at 3.6 eV and 12 at 6.3 eV.", "Light of 589 nm lies above the direct gap, so the index there is the real part of a complex one, which we haven't tested and which can change fast with the wavelength. The mean index rises by 0.4083 from 656 to 486 nm, for an Abbe number of 4.9, which doesn't count, since the crystal absorbs at or near those wavelengths.", "Sunlight (AM1.5G) offers 24.5 mA/cm² above the band gap of 1.63 eV, of which a film 500 nm thick on a mirror, with no reflection at its front, absorbs 14.9. With only the radiative loss of a perfect absorber with that gap, a film's efficiency would be 18.1%. That is as uncertain as the absorption near the edge.", "The shift exceeds the gap that it corrects, so the strength of the absorption near the edge is uncertain. If p, d or f levels of Bi form a band edge, spin–orbit coupling mixes them, which can brighten a weak or forbidden transition, though not one that parity forbids, and can shrink the spread between polarisations.", "Spin–orbit coupling, which is left out, narrows the least direct gap by 0.37 eV, and may move the onsets by as much. The absorption at 589 nm could then be much stronger. A solar cell's efficiency could be far from this one."]}, "run_times": {"this_property": ["HSE06 single point with band energies (10 atoms, 96 k-points, bands at 1 k-point): 28 s on 16 vCPUs (AMD EPYC).", "r²SCAN single point with independent-particle optics, 2 runs (10 atoms, 144 k-points): 13 s (1 k-point for the optics, 15 empty bands) and 2.8 min (42 empty bands) on 4 vCPUs (AMD EPYC).", "Together these used 19 vCPU-minutes."]}}